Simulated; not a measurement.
{"formula": "Ca2PtRhO6", "space_group": "C2/m", "property": "phonon spectrum", "method": {"name": "harmonic phonons by finite displacements in r²SCAN", "program": "The DFT code for the forces and phonopy 4.13 for the interpolation, with our own scripts for the force constants and sums", "known_error": "In our tests of r²SCAN on magnetic insulators, mostly with a U, the highest optical frequency at Γ, without any longitudinal shift, was typically 1% from the measured one and at worst 35% (17 crystals), and the entropy, which lacks the spins' part, up to 22% too low (4)."}, "notes": ["The force constants are from frozen waves at 12 distinct wavevectors, on a superlattice that is at least 13 Å across.", "The sums over the modes are given whether or not the crystal survives to each temperature, and leave out anharmonicity, thermal expansion and the spins' part.", "An instability between the calculated wavevectors could be missed, as could a weak one to a uniform strain.", "The Debye temperature is that of a Debye spectrum with the same mean frequency, and can lie far from the usual one, which rests on the sound waves.", "The dispersion's lines are in the reciprocal axes of the conventional cell, and run from Γ up to the wave that doubles the primitive cell. A point with * is interpolated, which is least sure for the lowest branches, and can make a real mode imaginary. Without the LO–TO splitting, its longitudinal modes may be too low at ζ = 0, and any interpolated point is less sure.", "Wavevectors q are in the reciprocal axes of the conventional cell.", "The values leave out spin–orbit coupling.", "The remaining notes are on the crystal's structure and ground state.", "The magnetic orders were compared without spin–orbit coupling, which is strong on Rh, and can change which is lowest.", "r²SCAN can choose the wrong magnetic order, or give one to a crystal that really has none."], "caution": "Some of these results are doubtful; see the notes after them.", "structure": {"cell": {"a": 9.874, "b": 3.126, "c": 7.289, "beta": 90.42}, "sites": [["Ca", "4i", 0.2489, 0, 0.2572], ["Pt", "2a", 0, 0, 0], ["Rh", "2c", 0, 0, 0.5], ["O", "4i", 0.0776, 0, 0.7475], ["O", "4i", 0.3703, 0, 0.9554], ["O", "4i", 0.3727, 0, 0.5513]], "relaxed_in": "r²SCAN", "starting_structure": "a calculated one, made by putting other elements into a structure from the Materials Project or the Crystallography Open Database and relaxing it with the learned potential PET-OMat"}, "values": {"has_imaginary_modes": false, "highest_frequency_cm-1": 668, "optical_frequencies_at_gamma_cm-1": [107, 137, 151, 183, 186, 221, 226, 262, 268, 291, 295, 334, 375, 390, 414, 467, 470, 475, 494, 502, 535, 540, 548, 569, 573, 638, 667], "frequencies_at_zone_boundary_cm-1": {"q = (0, 0, 1/2)": [65, 67, 72, 84, 136, 165, 174, 175, 221, 235, 245, 259, 297, 310, 314, 348, 402, 414, 477, 478, 489, 500, 502, 522, 539, 548, 559, 566, 649, 668], "q = (1, 0, 0)": [81, 88, 118, 121, 124, 147, 156, 165, 174, 245, 253, 283, 295, 301, 309, 375, 390, 429, 449, 472, 504, 504, 520, 532, 534, 549, 553, 628, 639, 665], "q = (1, 0, 1/2)": [93, 106, 116, 126, 130, 133, 153, 162, 200, 227, 251, 267, 299, 304, 313, 347, 410, 412, 462, 479, 496, 500, 505, 532, 534, 542, 587, 594, 650, 666], "q = (1/2, 1/2, 0)": [144, 162, 175, 178, 183, 186, 220, 247, 263, 276, 288, 311, 313, 341, 348, 366, 404, 433, 436, 446, 464, 491, 497, 514, 546, 553, 559, 577, 635, 667], "q = (1/2, 1/2, 1/2)": [164, 166, 172, 175, 183, 194, 206, 234, 259, 275, 284, 310, 312, 336, 343, 390, 416, 421, 447, 458, 481, 489, 496, 499, 518, 542, 552, 576, 658, 659]}, "dispersion_cm-1": {"(ζ, 0, 0)": {"ζ = 0": [0, 0, 0, 107, 137, 151, 183, 186, 221, 226, 262, 268, 291, 295, 334, 375, 390, 414, 467, 470, 475, 494, 502, 535, 540, 548, 569, 573, 638, 667], "ζ = 1/2*": [52, 56, 90, 112, 143, 148, 169, 175, 181, 245, 264, 277, 293, 297, 321, 375, 390, 422, 456, 463, 494, 500, 514, 529, 544, 546, 553, 608, 638, 666], "ζ = 1": [81, 88, 118, 121, 124, 147, 156, 165, 174, 245, 253, 283, 295, 301, 309, 375, 390, 429, 449, 472, 504, 504, 520, 532, 534, 549, 553, 628, 639, 665]}, "(0, ζ, 0)": {"ζ = 0": [0, 0, 0, 107, 137, 151, 183, 186, 221, 226, 262, 268, 291, 295, 334, 375, 390, 414, 467, 470, 475, 494, 502, 535, 540, 548, 569, 573, 638, 667], "ζ = 1/2*": [144, 163, 169, 180, 186, 190, 221, 244, 262, 275, 288, 303, 325, 333, 348, 366, 406, 435, 445, 446, 464, 489, 504, 509, 538, 550, 557, 581, 635, 667], "ζ = 1": [81, 88, 118, 121, 124, 147, 156, 165, 174, 245, 253, 283, 295, 301, 309, 375, 390, 429, 449, 472, 504, 504, 520, 532, 534, 549, 553, 628, 639, 665]}, "(0, 0, ζ)": {"ζ = 0": [0, 0, 0, 107, 137, 151, 183, 186, 221, 226, 262, 268, 291, 295, 334, 375, 390, 414, 467, 470, 475, 494, 502, 535, 540, 548, 569, 573, 638, 667], "ζ = 1/4*": [32, 38, 79, 95, 119, 157, 181, 192, 216, 232, 251, 266, 294, 300, 319, 372, 394, 413, 474, 475, 477, 498, 502, 529, 542, 548, 565, 568, 643, 668], "ζ = 1/2": [65, 67, 72, 84, 136, 165, 174, 175, 221, 235, 245, 259, 297, 310, 314, 348, 402, 414, 477, 478, 489, 500, 502, 522, 539, 548, 559, 566, 649, 668]}}, "density_of_states": {"bin_width_cm-1": 40, "percent_of_modes": [0, 1, 4, 7, 12, 7, 7, 9, 5, 5, 5, 9, 8, 9, 6, 2, 6]}, "mean_frequency_cm-1": 363, "mean_frequency_by_element_cm-1": {"Ca": 225, "Pt": 196, "Rh": 255, "O": 456}, "debye_temperature_of_the_mean_frequency_K": 697, "widest_gap_cm-1": 7, "branch_groups": [{"branches": 28, "range_cm-1": [0, 628], "kinetic_energy_percent": {"O": 57, "Ca": 21, "Pt": 11, "Rh": 11}}, {"branches": 2, "range_cm-1": [635, 668], "kinetic_energy_percent": {"O": 95}}], "zero_point_energy_meV_per_atom": 67.6, "vibrational_free_energy_meV_per_atom": {"50 K": 67, "100 K": 66, "200 K": 59, "298 K": 45, "600 K": -36, "1000 K": -198}, "vibrational_entropy_J_per_K_mol_atoms": {"50 K": 0.7, "100 K": 3.5, "200 K": 10.8, "298 K": 17.6, "600 K": 32.6, "1000 K": 44.7}, "isochoric_heat_capacity_J_per_K_mol_atoms": {"50 K": 1.9, "100 K": 6.7, "200 K": 14.7, "298 K": 19.0, "600 K": 23.2, "1000 K": 24.3}, "isochoric_specific_heat_at_298_K_J_per_g_K": 0.401, "mean_on_site_force_constant_N_per_m": {"Ca": 131, "Pt": 632, "Rh": 499, "O": 212}, "rms_displacement_along_one_axis_at_298_K_Å": {"Ca": 0.074, "Pt": 0.05, "Rh": 0.052, "O": 0.071}, "rms_displacement_along_one_axis_at_0_K_Å": {"Ca": 0.046, "Pt": 0.024, "Rh": 0.029, "O": 0.052}, "rms_displacement_by_axis_at_298_K_Å": {"Ca": {"a": 0.075, "b": 0.068, "c": 0.078}, "Pt": {"a": 0.052, "b": 0.046, "c": 0.05}, "Rh": {"a": 0.054, "b": 0.05, "c": 0.052}, "O": {"a": 0.07, "b": 0.072, "c": 0.071}}}, "ground_state": {"method": "r²SCAN", "program": "dft", "energy_above_hull_meV_per_atom": 0, "magnetic_order": "antiferromagnetic"}, "notes_on_the_results": {"notes": ["With so small a gap the electrons are smeared by 0.15 eV, as a metal's are, which can put some of them across it.", "The band gap in r²SCAN is too small for Born charges, so the LO–TO splitting is left out near Γ, and the top of each band of modes may be too low. So may the highest frequency, and any gap between the bands may be too wide or not be real.", "The zone's boundary is listed only where a wave doubles the cell. The softest mode there has 74% of its kinetic energy on Pt and 17% on O, and moves the atoms mostly along b.", "The forces are those of its calculated antiferromagnetic order at 0 K.", "The remaining notes are on the crystal's structure and ground state.", "Without a U, the gap in r²SCAN of a compound with moments on an open d shell can be several times too narrow."]}, "run_times": {"this_property": ["r²SCAN single point, 158 runs (spin-polarised): from 34 s (20 atoms, 288 k-points) to 14 min (120 atoms, 48 k-points) on 16 vCPUs, summing to 11 h.", "r²SCAN single point, 3 runs (120 atoms, 48 k-points, spin-polarised): 5.3 to 5.7 min each on 32 vCPUs (AMD EPYC), summing to 16 min.", "phonopy, phonon spectrum and thermal properties from given force constants (10 atoms): 2 s on 4 vCPUs (Intel Xeon).", "phonopy, phonon density of states from given force constants (10 atoms): 2 s on 4 vCPUs (Intel Xeon).", "phonopy, phonon dispersion from given force constants (10 atoms): 1 s on 4 vCPUs (Intel Xeon).", "Together these used 183 vCPU-hours."]}}